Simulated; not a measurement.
{"formula": "PbSnI4", "space_group": "C2/m", "property": "refractive index and optical absorption", "method": {"name": "r²SCAN+rVV10 by independent particles, moved to HSE06's gap, without excitons, local fields, phonons or spin–orbit coupling", "program": "dft", "known_error": "In our tests on 54 crystals with direct gaps over 1.2 eV, it missed the refractive index measured below the gap by 3% on average, while Abbe numbers were about a quarter too high, and absorption near the edge was often only half the measured."}, "notes": ["Local fields would lower the index and the absorption most for light polarised perpendicular to its layers. In our tests on four layered semiconductors, that index less the one within the layers was 0.2 to 0.6 too high, so a large birefringence may be half the real one, and a small one many times too small or of the wrong sign. If p, d or f levels of Pb and I form a band edge, spin–orbit coupling mixes them, which can brighten a weak or forbidden transition, though not one that parity forbids, and can shrink the spread between polarisations.", "The onsets share the error of HSE06's gap. In our tests on ten halides of Tl or Pb, HSE06 without spin–orbit coupling missed the measured gap by 0.3 eV on average, either way.", "In our tests on five halides of Tl or Pb, HSE06's gap with the coupling was 0.4 to 1.0 eV narrower than the measured one.", "Coordinates of k are in the reciprocal axes of the conventional cell.", "The remaining notes are on the crystal's structure and ground state.", "Without spin–orbit coupling, the gap in r²SCAN+rVV10 of a halide of Tl or Pb is typically about 10% too narrow.", "With spin–orbit coupling a gap in r²SCAN+rVV10 is usually too narrow, so it needn't be nearer the real one than the gap without."], "caution": "Some of these results are doubtful; see the notes after them.", "values": {"refractive_index_at_long_wavelengths": 2.55, "electronic_permittivity": 6.49, "refractive_index_at_589_nm": 2.79, "refractive_index_at_589_nm_by_polarisation": {"perpendicular to the bc plane": 2.74, "along c": 2.82, "along b": 2.82}, "birefringence_at_long_wavelengths": 0.053, "birefringence_at_589_nm": 0.08, "abbe_number": null, "onset_of_direct_absorption_at_1_per_μm_eV": 2.83, "onset_above_band_gap_eV": 0.28, "onset_of_direct_absorption_at_10_per_μm_eV": 3.3, "direct_absorption_at_589_nm_per_μm": 0, "efficiency_of_an_ideal_solar_cell_0.5_μm_thick_by_direct_absorption_percent": 7.6}, "structure": {"cell": {"a": 16.118, "b": 4.516, "c": 7.825, "beta": 119.05}, "sites": [["Pb", "2a", 0, 0, 0], ["Sn", "2d", 0, 0.5, 0.5], ["I", "4i", 0.1324, 0, 0.4701], ["I", "4i", 0.3667, 0, 0.0378]], "relaxed_in": "r²SCAN+rVV10", "starting_structure": "a calculated one from the Alexandria database"}, "ground_state": {"method": "r²SCAN+rVV10", "program": "dft", "energy_above_hull_meV_per_atom": 0, "magnetic_order": "none"}, "notes_on_the_results": {"notes": ["Every transition is moved up by 0.36 eV, which makes the least direct gap 2.55 eV, as in HSE06. That is also its band gap.", "The transition across r²SCAN+rVV10's least direct gap, at the zone-boundary point k = (1, 0, 0), is weak: its Kane energy 2|p|²/m is 0.81 eV, as a mean over polarisations. The first transition at that point whose mean Kane energy is 1 eV or more lies 0.83 eV higher.", "Some polarisation reaches 1 per μm at 2.61 eV, and at 2.97 eV all of them do, a spread of 0.36 eV. The first polarisation lies perpendicular to the bc plane and the last along b, 90° apart.", "Up to 10 eV, the mean ε₂, smoothed by 0.1 eV, has peaks of 17 at 4.9 eV and 5.3 at 8.4 eV.", "The mean index rises by 0.2489 from 656 to 486 nm, for an Abbe number of 7.2, which doesn't count, since the crystal absorbs at or near those wavelengths.", "Sunlight (AM1.5G) offers 5.7 mA/cm² above the band gap of 2.55 eV, of which a film 500 nm thick on a mirror, with no reflection at its front, absorbs 3.7. With only the radiative loss of a perfect absorber with that gap, a film's efficiency would be 7.6%.", "Spin–orbit coupling, which is left out, narrows the least direct gap by 0.56 eV, and may move the onsets by as much. The absorption at 589 nm could then be much stronger. A solar cell's efficiency could be far from this one."]}, "run_times": {"this_property": ["HSE06 single point with band energies (6 atoms, 45 k-points, bands at 5 k-points): 14 s on 16 vCPUs (AMD EPYC).", "r²SCAN+rVV10 single point with independent-particle optics (6 atoms, 72 k-points, 36-point k-mesh for the optics, 90 bands, k·p interpolation between the k-points): 42 s on 4 vCPUs (AMD EPYC).", "r²SCAN+rVV10 single point with independent-particle optics (6 atoms, 72 k-points, 1 k-point for the optics, 14 empty bands): 23 s on 4 vCPUs (AMD EPYC).", "Together these used 8.1 vCPU-minutes."]}}